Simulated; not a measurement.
{"material": "A free film of tetragonal (P4₂/nmc) HfO2 with (101) faces, 6 layers of cations thick, at its crystal's own lattice, bare, doped with 1 × (1 La for Hf and 1 interstitial H) in the cell", "series": ["A free film of HfO2, 6 layers of cations thick, with 4 in each, at its crystal's own lattice, doped with 1 × (1 La for Hf and 1 interstitial H) in the cell. What changes is the phase and its face.", "A free film of tetragonal (P4₂/nmc) HfO2 with (101) faces, 6 layers of cations thick, at its crystal's own lattice, bare, doped with 1 × (a dopant's neutral group) in the cell. What changes is the dopant.", "A free film of a compound in the phase tetragonal (P4₂/nmc) with (101) faces, 6 layers of cations thick, at its crystal's own lattice, bare, doped with 1 × (1 La for the host's cation and 1 interstitial H) in the cell. What changes is the compound.", "A free film of tetragonal (P4₂/nmc) HfO2 with (101) faces, 6 layers of cations thick, at its crystal's own lattice, with both faces ended alike, doped with 1 × (1 La for Hf and 1 interstitial H) in the cell. What changes is the ending."], "method": "Plane-wave PAW DFT in VASP 6.6.1, with static nuclei and a 600 eV cutoff, on a neutral periodic film of Hf23LaO48H with 14 Å of vacuum and a dipole correction. It was cut from the crystal's r²SCAN+rVV10 structure (indexed on a cell of 3.565, 3.565 and 5.157 Å at 90.0°, 90.0° and 90.0°), with a face of 7.131 × 7.212 Å at 60.4°. Energies are on a 1×2 k-mesh that is shifted off Γ. Levels are on a 2×2 one with Γ, which can miss a band's edge, and so are HSE06's energies, as differences from r²SCAN+rVV10's. One-shot HSE06 is HSE06's energy and levels on r²SCAN+rVV10's orbitals, without self-consistency. There is no vibrational energy, substrate or electrode. The cell has 24 cation sites, 4 in each layer, so the dopants aren't dilute. At each depth the learned potential PET-MAD, with an electrostatic term of ours, searched their sites and surroundings, from the undoped film's r²SCAN+rVV10 structure. The dopants stay in the named layers of cations, or for an anion beside them, and anything that only balances their charge may lie about a layer further. The middle is only 2 layers under a face's, so it isn't the bulk. It is both central layers, which dopants may share, so the sign of the vacuum's step there can depend on which the search took. r²SCAN+rVV10 relaxed the lowest few, with every atom free and steps from PET-MAD, and the other functionals' values are single points on the lowest that keeps the phase, or failing that the lowest. For the solution energy the undoped film takes up 1 cation of hexagonal La2O3 and 0.5 H2O and gives off 1 cation of monoclinic HfO2, with molecules as free ones at 0 K. By our own mark, a doped film keeps its phase if the bonds of the half of its cations that lie furthest from the dopants are, as vectors, within 0.16 Å of the undoped film's on average.", "known_errors": ["r²SCAN+rVV10's segregation energies, against 4 estimated from annealed surfaces (Y in ZrO2 and Al2O3, Ca in MgO and Mg in Al2O3): 143% off on average (our mark is 50%), and 3 are too large in size; 4 of 4 have the right sign. This missed our marks. Their trends across dopants, and the solution energies, are unchecked.", "The crystals' ionisation energies in HSE06, one-shot or self-consistent, against 9 from photoemission on oxides and GaN: 7% off on average (our mark is 10%), and 3 are too large in size; the changes between them are 71% off (mark 50%), and 24 of 27 go the right way. This missed our marks.", "A search with twice the effort, from another seed, found a lower form, by over 0.05 eV a cell, in 3 of 35 of the dopants' depths that keep their phase. The largest gain was 1.05 eV a cell, or 70% of their mean solution energy.", "In PBEsol, Quantum ESPRESSO's energies for each area differ from VASP's by 1.1% on average, in 82 of our bare films.", "On average over the 348 of our bare HfO2 films that had both, one-shot HSE06 differs from self-consistent HSE06 by 0.3% in the energy for each area, +0.05 eV (+0.6%) in the ionisation energy and +0.13 eV (+2.5%) in the gap.", "Another code, our DFT code, with its own PAW files, puts the polar, antipolar and tetragonal crystals' r²SCAN+rVV10 energies over the monoclinic's within 2.1 meV per cation of VASP's, and within 3.5%.", "A dopant's own empty level may be further off. One-shot gaps are wider than self-consistent ones by 10% in TiO2, 32% in CeO2, and within 5% of them in our other compounds that had both.", "A doped film often has several nearly tied forms, and which is lowest can change the vacuum's step by 1 eV, or as much as its whole size."], "doubts": ["Some of these results are doubtful; see the notes after them."], "thickness_at_the_crystal's_density_nm": 1.76, "segregation_energy_eV_per_La": {"about": "The film's energy with the dopants there, over that with them in its middle.", "in the top layer": {"r²SCAN+rVV10": -2.947, "r²SCAN": -2.832, "PBEsol": -2.714, "LDA": -2.985, "one-shot HSE06": -2.861, "methods_agree_on_the_sign": "yes"}, "in the second layer": {"r²SCAN+rVV10": -0.672, "r²SCAN": -0.667, "PBEsol": -0.739, "LDA": -0.888, "one-shot HSE06": -0.758, "methods_agree_on_the_sign": "yes"}}, "about_the_edges": "Against the vacuum beside each face. The film's own edges are its last filled and first empty levels, wherever in the film they lie.", "the_undoped_film's_own_edges_eV": {"r²SCAN+rVV10": {"top": {"ionisation_energy": 7.16, "electron_affinity": 2.4}, "bottom": {"ionisation_energy": 7.15, "electron_affinity": 2.4}, "gap": 4.76}, "one-shot HSE06": {"top": {"ionisation_energy": 7.91, "electron_affinity": 1.93}, "bottom": {"ionisation_energy": 7.9, "electron_affinity": 1.93}, "gap": 5.97}}, "about_the_sites": "Coordinations are Hoppe's effective ones, with their weighted bond lengths, and charges are Bader's.", "with_the_dopants": {"in the top layer": {"search": "PET-MAD relaxed 650 starts, of which 97 left the phase, and r²SCAN+rVV10 relaxed 4. Of PET-MAD's starts, 4 came from the forms that like dopants or hosts take. The others ended -0.66 (out of the phase), -0.66 (out of the phase) and +0.00 eV from this one.", "r²SCAN+rVV10_change_in_the_bonds_far_from_them_A": 0.01, "that_change_in_each_layer_from_the_top_A": [0.36, 0.12, 0.05, 0.02, 0.01, 0.01], "solution_energy_eV_per_La": {"r²SCAN+rVV10": -2.503, "r²SCAN": -2.415, "PBEsol": -2.334, "LDA": -2.657, "one-shot HSE06": -2.378, "methods_agree_on_the_sign": "yes"}, "change_from_the_undoped_film_in_the_top's_vacuum_over_the_bottom's_eV": {"r²SCAN+rVV10": -1.29, "r²SCAN": -1.29, "PBEsol": -1.27, "LDA": -1.3}, "the_film's_own_edges_eV": {"r²SCAN+rVV10": {"top": {"ionisation_energy": 5.86, "electron_affinity": 1.19}, "bottom": {"ionisation_energy": 7.16, "electron_affinity": 2.48}, "gap": 4.68}, "one-shot HSE06": {"top": {"ionisation_energy": 6.61, "electron_affinity": 0.85}, "bottom": {"ionisation_energy": 7.91, "electron_affinity": 2.14}, "gap": 5.77}}, "r²SCAN+rVV10_sites": [{"what": "La", "depth_under_the_top_layer_A": -0.32, "coordination": 6.9, "bond_A": 2.457, "bader_charge_e": 2.19}, {"what": "H", "depth_under_the_top_layer_A": -2.1, "distances_to_those_before_A": [3.73]}]}, "in the second layer": {"search": "PET-MAD relaxed 575 starts, of which 222 left the phase, and r²SCAN+rVV10 relaxed 4. Of PET-MAD's starts, 3 came from the forms that like dopants or hosts take. The others ended -0.60 (out of the phase), +0.00 and +0.10 eV from this one.", "r²SCAN+rVV10_change_in_the_bonds_far_from_them_A": 0.03, "that_change_in_each_layer_from_the_top_A": [0.58, 0.46, 0.16, 0.05, 0.02, 0.02], "solution_energy_eV_per_La": {"r²SCAN+rVV10": -0.229, "r²SCAN": -0.25, "PBEsol": -0.359, "LDA": -0.561, "one-shot HSE06": -0.276, "methods_agree_on_the_sign": "yes"}, "change_from_the_undoped_film_in_the_top's_vacuum_over_the_bottom's_eV": {"r²SCAN+rVV10": 0.09, "r²SCAN": 0.09, "PBEsol": 0.07, "LDA": 0.08}, "the_film's_own_edges_eV": {"r²SCAN+rVV10": {"top": {"ionisation_energy": 7.01, "electron_affinity": 2.76}, "bottom": {"ionisation_energy": 6.92, "electron_affinity": 2.67}, "gap": 4.25}, "one-shot HSE06": {"top": {"ionisation_energy": 7.77, "electron_affinity": 2.28}, "bottom": {"ionisation_energy": 7.68, "electron_affinity": 2.19}, "gap": 5.49}}, "r²SCAN+rVV10_sites": [{"what": "La", "depth_under_the_top_layer_A": 2.96, "coordination": 7.8, "bond_A": 2.448, "bader_charge_e": 2.16}, {"what": "H", "depth_under_the_top_layer_A": 0.94, "distances_to_those_before_A": [3.6]}]}, "in the middle": {"search": "PET-MAD relaxed 650 starts, of which 583 left the phase, and r²SCAN+rVV10 relaxed 6. Of PET-MAD's starts, 7 came from the forms that like dopants or hosts take. The others ended -0.66 (out of the phase), -0.51 (out of the phase), -0.37 (out of the phase), +0.17 and +0.30 eV from this one.", "r²SCAN+rVV10_change_in_the_bonds_far_from_them_A": 0.07, "that_change_in_each_layer_from_the_top_A": [0.12, 0.16, 0.35, 0.14, 0.06, 0.04], "solution_energy_eV_per_La": {"r²SCAN+rVV10": 0.443, "r²SCAN": 0.417, "PBEsol": 0.38, "LDA": 0.328, "one-shot HSE06": 0.483, "methods_agree_on_the_sign": "yes"}, "change_from_the_undoped_film_in_the_top's_vacuum_over_the_bottom's_eV": {"r²SCAN+rVV10": 0.44, "r²SCAN": 0.44, "PBEsol": 0.4, "LDA": 0.4}, "the_film's_own_edges_eV": {"r²SCAN+rVV10": {"top": {"ionisation_energy": 7.09, "electron_affinity": 2.89}, "bottom": {"ionisation_energy": 6.65, "electron_affinity": 2.44}, "gap": 4.21}, "one-shot HSE06": {"top": {"ionisation_energy": 7.84, "electron_affinity": 2.39}, "bottom": {"ionisation_energy": 7.4, "electron_affinity": 1.95}, "gap": 5.45}}, "r²SCAN+rVV10_sites": [{"what": "La", "depth_under_the_top_layer_A": 6.0, "coordination": 7.9, "bond_A": 2.441, "bader_charge_e": 2.15}, {"what": "H", "depth_under_the_top_layer_A": 4.64, "distances_to_those_before_A": [2.96]}]}}, "r²SCAN+rVV10_structure_with_the_dopants_in_the_top_layer": {"cell_A": [[7.131, 0.0, 0.0], [3.565, 6.269, 0.0], [0.0, 0.0, 31.6]], "fractional_positions": {"H": "0.1893 0.6130 0.7782", "O": "0.1647 0.6623 0.7494; 0.6303 0.2901 0.7388; 0.0714 0.2902 0.7388; 0.6402 0.7115 0.7359; 0.2502 0.9147 0.6956; 0.8270 0.9147 0.6956; 0.2778 0.4366 0.6832; 0.7874 0.4169 0.6803; 0.9207 0.6210 0.6429; 0.4501 0.6213 0.6428; 0.4676 0.0567 0.6415; 0.9552 0.0817 0.6370; 0.5947 0.2866 0.5984; 0.1105 0.2868 0.5984; 0.1304 0.7309 0.5925; 0.6263 0.7401 0.5887; 0.2600 0.9544 0.5533; 0.7778 0.9546 0.5533; 0.8010 0.3898 0.5451; 0.2956 0.4011 0.5424; 0.9331 0.6198 0.5063; 0.4390 0.6200 0.5062; 0.4675 0.0568 0.4987; 0.9679 0.0571 0.4974; 0.6020 0.2814 0.4604; 0.1088 0.2816 0.4604; 0.1375 0.7167 0.4523; 0.6351 0.7220 0.4509; 0.2724 0.9445 0.4141; 0.7750 0.9447 0.4140; 0.8047 0.3825 0.4057; 0.3046 0.3837 0.4050; 0.9422 0.6057 0.3675; 0.4445 0.6059 0.3675; 0.4727 0.0464 0.3600; 0.9715 0.0491 0.3591; 0.6102 0.2697 0.3206; 0.1120 0.2699 0.3206; 0.1391 0.7141 0.3133; 0.6393 0.7144 0.3130; 0.2794 0.9323 0.2764; 0.7810 0.9324 0.2764; 0.8085 0.3750 0.2694; 0.3077 0.3768 0.2689; 0.9481 0.5951 0.2278; 0.4491 0.5950 0.2277; 0.4723 0.0485 0.2220; 0.9724 0.0487 0.2218", "La": "0.4508 0.0903 0.7220", "Hf": "0.9446 0.5872 0.7089; 0.4600 0.5871 0.7089; 0.9306 0.1306 0.7079; 0.2828 0.9272 0.6190; 0.7821 0.9271 0.6190; 0.2803 0.4313 0.6188; 0.7786 0.4348 0.6143; 0.1176 0.7569 0.5259; 0.6179 0.2530 0.5258; 0.1211 0.2529 0.5258; 0.6171 0.7578 0.5242; 0.9562 0.5806 0.4332; 0.4552 0.5805 0.4332; 0.9540 0.0840 0.4326; 0.4536 0.0848 0.4323; 0.7925 0.9071 0.3413; 0.2925 0.9070 0.3413; 0.7897 0.4126 0.3395; 0.2892 0.4135 0.3393; 0.1297 0.2323 0.2509; 0.6297 0.2323 0.2509; 0.1230 0.7463 0.2478; 0.6232 0.7459 0.2478"}}, "notes_on_the_results": {"doubts": ["The film with the dopants in the top layer is only metastable. Another, in which the bonds far from them change by 0.49 Å, lies 0.66 eV a cell lower in r²SCAN+rVV10. No barrier towards the lower film was calculated, so this one may only rest on a shoulder on the way there.", "The film with the dopants in the second layer is only metastable. Another, in which the bonds far from them change by 0.48 Å, lies 0.60 eV a cell lower in r²SCAN+rVV10. No barrier towards the lower film was calculated, so this one may only rest on a shoulder on the way there.", "The film with the dopants in the middle is only metastable. Another, in which the bonds far from them change by 0.47 Å, lies 0.66 eV a cell lower in r²SCAN+rVV10. No barrier towards the lower film was calculated, so this one may only rest on a shoulder on the way there.", "The undoped film may have such a lower form too, whether or not its own record has found one, so this doesn't show that the dopants cause it."]}, "run_times": ["a crystal's r²SCAN+rVV10 relaxation in VASP, with steps from PET-MAD, 2 runs (5 to 12 atoms): 264 to 461 s each on 8 vCPUs (AMD EPYC).", "a search of the faces with the learned potential PET-MAD, 2 runs (72 atoms): 217 to 561 s each on 16 vCPUs (AMD EPYC).", "a film's r²SCAN+rVV10 relaxation in VASP, with steps from PET-MAD, 22 runs (72 to 73 atoms): 712 to 4,899 s each on 16 vCPUs (AMD EPYC, Intel Xeon).", "a search of the dopants' sites with the learned potential PET-MAD, 12 runs (73 atoms): 396 to 738 s each on 32 vCPUs (AMD EPYC, Intel Xeon).", "a search of the dopants' sites with the learned potential PET-MAD, 6 runs (73 atoms): 34 to 145 s each on 8 vCPUs (AMD EPYC, Intel Xeon).", "a film's single points in VASP, in r²SCAN+rVV10, r²SCAN, PBEsol and the LDA, with Bader's charges by critic2, 4 runs (72 to 73 atoms): 1,618 to 1,774 s each on 16 vCPUs (AMD EPYC, Intel Xeon).", "a film's one-shot HSE06 single point in VASP, after one in r²SCAN+rVV10, 4 runs (72 to 73 atoms): 1,028 to 1,994 s each on 32 vCPUs (AMD EPYC).", "a crystal's single points in VASP, in r²SCAN+rVV10, r²SCAN, PBEsol and the LDA, with Bader's charges by critic2, 2 runs (5 to 12 atoms): 186 to 244 s each on 8 vCPUs (AMD EPYC).", "a crystal's one-shot HSE06 single point in VASP, after one in r²SCAN+rVV10, 3 runs (5 to 12 atoms): 135 to 234 s each on 8 vCPUs (AMD EPYC).", "a crystal's r²SCAN+rVV10 relaxation in VASP, with steps from PET-MAD (12 atoms): 473 s on 16 vCPUs (AMD EPYC).", "a crystal's single points in VASP, in r²SCAN+rVV10, r²SCAN, PBEsol and the LDA, with Bader's charges by critic2 (12 atoms): 176 s on 16 vCPUs (AMD EPYC).", "a molecule's r²SCAN+rVV10 relaxation in VASP, and its single points in the other functionals (3 atoms): 457 s on 16 vCPUs (AMD EPYC)."]}